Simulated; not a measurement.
{"formula": "Nb2V4W3", "space_group": "P-3m1", "property": "optical response and colour of a metal", "method": {"name": "r²SCAN", "program": "dft", "known_error": "In our tests on 21 metals, its reflectance near 633 nm missed the measured one by 4 percentage points in the median, but by 19 to 28 in copper, TiN and AuAl₂, and in an earlier test by 38 in VN."}, "notes": ["The spectrum is that of independent particles, without local fields or spin–orbit coupling. The free electrons' damping isn't calculated, but taken as 0.1 eV. The transitions between bands are smeared by 0.1 eV, and their lifetimes, which would smooth peaks and dips, are left out.", "A reflectance is a flat surface's at normal incidence, and the colour is that of its mirror reflection in daylight. They and ε are means over polarisations. The film is free-standing and has that mean ε, and the sunlight is AM1.5G. The sphere is far smaller than the wavelength, and a value for a range is a mean over photon energy.", "The lowest plasmon is taken as the first energy at which ε₁ rises through zero with an ε₂ under 2, or under 5 if that zero is sharp. The strongest peak of energy loss can lie far higher. Over 8 eV ε₁ often grazes zero, so the plasmon can be many eV wide, and another zero could have counted. Its energy hasn't been tested against measurement."], "structure": {"cell": {"a": 4.415, "c": 8.058}, "sites": [["Nb", "2d", "1/3", "2/3", 0.2168], ["V", "2c", 0, 0, 0.3343], ["V", "2d", "1/3", "2/3", 0.8871], ["W", "1a", 0, 0, 0], ["W", "2d", "1/3", "2/3", 0.5567]], "relaxed_in": "r²SCAN", "starting_structure": "a calculated one from the Alexandria database"}, "values": {"unscreened_plasma_energy_of_free_electrons_eV": 6.37, "least_unscreened_plasma_energy_over_polarisations_eV": 6.13, "polarisation_of_plasmon_and_onset": "none, as they are those of the mean ε", "lowest_plasmon_eV": 11.08, "interband_onset_eV": null, "reflectance_percent": {"450 nm": 56, "550 nm": 56, "633 nm": 58, "650 nm": 59}, "permittivity_at_633_nm": {"ε1": -1.2, "ε2": 26}, "interband_ε2": {"0.5 eV": 56, "0.75 eV": 24, "1 eV": 20, "1.25 eV": 21, "1.5 eV": 24, "2 eV": 25, "3 eV": 21, "5 eV": 19}, "plasmonic_quality_−ε1/ε2_at_633_nm": 0.05, "colour_CIELAB": {"L*": 80, "a*": 1, "b*": 1, "C*": 2}, "sunlight_absorbed_by_an_opaque_piece_percent": 35, "daylight_through_a_10_nm_film_percent": 18, "width_of_hyperbolic_range_eV": 0.0, "absorption_of_a_small_sphere_in_water_um2_per_um3": {"400 to 700 nm": 11, "700 to 1350 nm": 4.8}, "mean_interband_ε2_from_800_to_2500_nm": 25}, "ground_state": {"method": "r²SCAN", "program": "dft", "energy_above_hull_meV_per_atom": 70, "magnetic_order": "none"}, "notes_on_the_results": {"notes": ["The free electrons' plasma energy is 6.37 eV (6.5 across c and 6.1 along c). The mean ε₁ first rises through zero at 2.26 eV, but with an ε₂ of 24 that is too damped to count as a plasmon. The lowest zero that is sharp, or has little loss, is the plasmon at 11.08 eV.", "Up to 8 eV, the mean ε₂ of the transitions between bands has a local peak of 26 at 1.8 eV. It is already over 1 at 0.3 eV, the lowest energy that is looked at, so no onset is given. A clear window, in which it stays under 1 just above the plasmon, is looked for only where the plasmon lies under 5 eV.", "The absorption of a small sphere of it in water has no strong, clear peak between 0.5 and 5 eV, but rises to 27 μm² per μm³ by 5 eV. The sphere's plasmon needs ε₁ near −3.5 and a small ε₂.", "From 3.02 eV to 3.19 eV, ε₁ is negative for one polarisation and positive for another, and that is the widest of several such stretches. But to count as hyperbolic it has to be larger in size than ε₂ in both, and no such range is 0.05 eV wide. Within that stretch it comes nearest at 3.18 eV, where ε is 0.28 + 22i across c and −0.23 + 21i along c."]}, "run_times": {"this_property": ["r²SCAN single point with independent-particle optics (9 atoms, 576 k-points, 150 bands, k·p interpolation between the k-points): 1.9 min on 4 vCPUs (AMD EPYC)."]}}